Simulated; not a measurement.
{"formula": "Cu6MgOF11", "space_group": "P1", "property": "relaxed structure and formation energy", "method": {"name": "r²SCAN+U (U = 3 eV on Cu)", "program": "dft", "known_error": "On oxides, oxysalts and halides of mono- and divalent Cu in our tests, each left out of the fit of its elements' energies, it missed measured formation enthalpies by 0.02 eV per atom on average. Its competing phases and elements may have used any of our builds. Put on one zero, their energies agreed within 0.13 meV per atom in nine of ten, but about one magnetic run in fifty ended in another state."}, "notes": ["DFT took every step of the relaxation. No distortion of lower symmetry was looked for, except any that an order of spins or orbitals brings, so the crystal may be unstable against one.", "The hull is built from a list of measured and predicted phases of these elements, in the same method. Most of those were relaxed by a learned potential and then loosely by DFT, which in a few left the potential's cell as it was.", "The energies of the metals with a U, and of O₂, F₂ and Cl₂, each have a shift that is fitted to measured formation enthalpies.", "A label such as Cu1 counts that element's sites, in the structure's order.", "The formation energy is relative to Cu's fitted energy, hcp Mg, O₂'s fitted energy and F₂'s fitted energy.", "Its gap is called direct or indirect in the zone of the magnetic cell, which is twice as large as the crystal's primitive cell and folds its bands.", "In our tests on five chlorides and bromides, the gap in r²SCAN with a U was up to 1.5 eV too narrow. We have tested no fluoride, whose gap may be several eV too narrow.", "r²SCAN+U can choose the wrong magnetic order, or give one to a crystal that really has none."], "caution": "Some of these results are doubtful; see the notes after them.", "structure": {"cell": {"a": 5.453, "b": 5.649, "c": 7.588, "alpha": 95.45, "beta": 93.95, "gamma": 91.82}, "sites": [["Cu", "1a", 0, 0, 0], ["Cu", "1a", -0.0259, 0.626, 0.7069], ["Cu", "1a", 0.4302, 0.8621, 0.3481], ["Cu", "1a", 0.4789, 0.4955, 0.0227], ["Cu", "1a", 0.5643, 0.0018, 0.824], ["Cu", "1a", 0.9325, 0.3289, 0.3439], ["Mg", "1a", 0.4578, 0.4569, 0.537], ["O", "1a", 0.8733, 0.9234, 0.7739], ["F", "1a", 0.0876, 0.0509, 0.2527], ["F", "1a", 0.1214, 0.3478, 0.5775], ["F", "1a", 0.1962, 0.6368, 0.9245], ["F", "1a", 0.3026, 0.5395, 0.3004], ["F", "1a", 0.3241, 0.1779, 0.9498], ["F", "1a", 0.3633, 0.7999, 0.5929], ["F", "1a", 0.5768, 0.1623, 0.4254], ["F", "1a", 0.5858, 0.8153, 0.1281], ["F", "1a", 0.6315, 0.436, 0.7615], ["F", "1a", 0.77, 0.3556, 0.1176], ["F", "1a", 0.7749, 0.5973, 0.4578]], "relaxed_in": "r²SCAN+U (U = 3 eV on Cu)", "before_relaxation": {"source": "a calculated one from the Materials Project", "space_group": "P1", "cell": {"a": 5.253, "b": 5.593, "c": 8.192, "alpha": 96.15, "beta": 90.67, "gamma": 90.04}, "sites": [["Cu", "1a", 0, 0, 0], ["Cu", "1a", 0.0018, 0.6434, 0.7079], ["Cu", "1a", 0.4802, 0.8885, 0.3194], ["Cu", "1a", 0.5124, 0.5086, 0.0057], ["Cu", "1a", 0.5624, 0.0585, 0.7541], ["Cu", "1a", 0.9842, 0.3611, 0.3166], ["Mg", "1a", 0.4999, 0.4912, 0.5088], ["O", "1a", 0.878, 0.9371, 0.7871], ["F", "1a", 0.1488, 0.0639, 0.223], ["F", "1a", 0.1764, 0.3781, 0.5855], ["F", "1a", 0.2344, 0.6955, 0.9275], ["F", "1a", 0.3187, 0.5562, 0.2941], ["F", "1a", 0.3323, 0.2184, 0.9205], ["F", "1a", 0.3928, 0.842, 0.5716], ["F", "1a", 0.653, 0.1911, 0.3967], ["F", "1a", 0.6675, 0.8037, 0.1054], ["F", "1a", 0.6691, 0.4396, 0.7183], ["F", "1a", 0.8005, 0.3217, 0.0706], ["F", "1a", 0.8135, 0.6416, 0.4293]]}}, "values": {"formation_energy_eV_per_atom": -1.925, "energy_above_hull_meV_per_atom": 107, "band_gap_eV": 0.6, "gap_is_direct": true, "least_direct_gap_eV": 0.6, "density_g_per_cm3": 4.51, "volume_Å3_per_atom": 12.21, "magnetic_order": "antiferromagnetic", "kind_of_order_is_decided_in_this_method": true, "net_moment_μB_per_formula_unit": 0.0, "dimensions_of_bonding": 3, "is_polar": true, "nearest_neighbours_Å": {"Cu–O": 1.81, "Cu–F": 1.88, "Mg–F": 1.91}, "neighbours": {"Cu1": "1 O at 1.81 Å, 5 F (2 at 1.94 to 2.08 and 3 at 2.38 to 2.73 Å) and 1 Cu at 2.64 Å", "Cu2": "1 O at 1.82 Å and 5 F (4 at 1.97 to 2.21 and 1 at 2.55 Å) [CuOF₅ octahedron, uneven bonds, angles 76 to 107°]", "Cu3": "6 F (4 at 1.88 to 1.98, 1 at 2.29 and 1 at 2.58 Å) [CuF₆ octahedron, uneven bonds, angles 73 to 103°]", "Cu4": "6 F at 1.90 to 2.37 Å [CuF₆ octahedron, uneven bonds, angles 75 to 108°]", "Cu5": "1 O at 1.81 Å, 4 F (1 at 1.92, 1 at 2.20 and 2 at 2.56 to 2.62 Å) and 1 Cu at 2.64 Å [2 more F at 2.98 to 3.02 Å]", "Cu6": "6 F (4 at 1.90 to 1.98 and 2 at 2.28 to 2.37 Å) [CuF₆ octahedron, uneven bonds, angles 76 to 100°]", "Mg": "6 F at 1.91 to 2.03 Å [MgF₆ octahedron, angles 77 to 103°]", "O": "3 Cu (2 at 1.81 and 1 at 1.82 Å)", "F1": "3 Cu (1 at 1.90, 1 at 1.94 and 1 at 2.29 Å, the nearest two 108° apart)", "F2": "1 Mg at 1.97 Å and 2 Cu at 1.98 and 1.99 Å", "F3": "3 Cu (1 at 1.90, 1 at 1.97 and 1 at 2.38 Å, the nearest two 142° apart)", "F4": "3 Cu (1 at 1.92 and 2 at 2.37 Å) and 1 Mg at 2.03 Å", "F5": "3 Cu (1 at 1.92, 1 at 1.97 and 1 at 2.08 Å)", "F6": "3 Cu (1 at 1.98, 1 at 2.20 and 1 at 2.55 Å) and 1 Mg at 2.03 Å", "F7": "2 Cu at 1.88 and 2.28 Å and 1 Mg at 1.95 Å", "F8": "4 Cu (2 at 1.92 to 1.96 and 2 at 2.62 to 2.73 Å, the nearest two 106° apart)", "F9": "1 Mg at 1.91 Å and 3 Cu (1 at 2.20, 1 at 2.21 and 1 at 2.56 Å)", "F10": "3 Cu (1 at 1.90, 1 at 1.92 and 1 at 2.53 Å, the nearest two 138° apart)", "F11": "3 Cu (1 at 1.93, 1 at 2.10 and 1 at 2.58 Å) and 1 Mg at 2.03 Å"}, "shortest_distances_of_other_pairs_Å": {"Cu–Mg": 2.82}, "lowest_mixture_of_other_formulas": [{"formula": "CuF2", "space_group": "P2_1/c", "share_of_atoms": 0.632, "formation_energy_eV_per_atom": -1.878, "structure_is_from": "the Materials Project"}, {"formula": "MgF2", "space_group": "P4_2/mnm", "share_of_atoms": 0.158, "formation_energy_eV_per_atom": -3.849, "structure_is_from": "the Materials Project"}, {"formula": "Cu2OF2", "space_group": "C2/c", "share_of_atoms": 0.132, "formation_energy_eV_per_atom": -1.458, "structure_is_from": "our own calculations"}, {"formula": "Cu2O", "space_group": "Pn-3m", "share_of_atoms": 0.079, "formation_energy_eV_per_atom": -0.575, "structure_is_from": "the Materials Project"}], "energy_above_that_mixture_meV_per_atom": 107}, "notes_on_the_results": {"notes": ["The crystal's relaxation moved far from the starting structure.", "Through its 0 to 1 O and 4 to 6 F, each Cu shares a face with 0 to 1 Mg, edges with 1 to 3 Cu and 0 to 2 Mg, and corners with 6 to 10 Cu (Cu–F/O–Cu 94 to 142°) and 0 to 2 Mg. Through its 6 F, Mg shares a face with 1 Cu, edges with 4 Cu, and corners with 5 Cu.", "Started from a learned potential's guess instead, DFT relaxes the crystal into another form, which isn't clearly lower.", "Another structure of this formula, one from the Materials Project in space group P1 too but with its atoms arranged differently, lies 22 meV per atom below the crystal. That structure has a formation energy of −1.946 eV per atom and 11.7 Å³ per atom, and is listed with 19 atoms in its primitive cell. On its own mesh of k-points, that structure's gap is zero in r²SCAN+U (a full calculation may find another magnetic order, and a gap that differs by about 1 eV).", "Occupations of the d shells' natural orbitals, out of 1 for each spin, with U = 3 eV on Cu: Cu1, majority 1.00 × 4, 0.97 and minority 1.00 × 2, 0.99 × 2, 0.54; Cu2, majority 1.00 × 3, 0.99 × 2 and minority 1.00 × 2, 0.99 × 2, 0.33; Cu3, majority 1.00 × 3, 0.99 × 2 and minority 1.00 × 3, 0.99, 0.25; Cu4, majority 1.00 × 2, 0.99 × 3 and minority 1.00 × 2, 0.99 × 2, 0.23. Other sites are left out.", "The electrons with a U may settle in several states, and this is the lowest that a search found in this cell."]}, "run_times": {"relaxation_and_ground_state": ["The learned potential PET-MAD, first guess at the structure, which DFT may not use (19 atoms): 17 s on 4 vCPUs (AMD EPYC).", "r²SCAN+U single point, 119 runs: from 12 s (19 atoms, 80 k-points, light settings) to 5.0 min (38 atoms, 240 k-points, spin-polarised) on 16 vCPUs (AMD EPYC), summing to 83 min.", "r²SCAN+U single point, 3 runs (19 atoms, light settings): from 23 s (60 k-points) to 34 s (24 k-points, spin-polarised) on 4 vCPUs (AMD EPYC), summing to 88 s.", "r²SCAN+U search for the lowest filling of the orbitals, 4 runs (spin-polarised, light settings): from 52 s to 8.2 min (both of those: 19 atoms, 12 k-points) on 4 vCPUs (AMD EPYC), summing to 14 min.", "r²SCAN+U relaxation, 12 runs (spin-polarised): from 39 s (19 atoms, 72 k-points, 2 steps) to 10 min (38 atoms, 240 k-points, 10 steps) on 16 vCPUs (AMD EPYC), summing to 38 min.", "r²SCAN+U single point, 7 runs (spin-polarised, light settings): from 36 s (19 atoms, 60 k-points) to 9.0 min (38 atoms, 32 k-points) on 16 vCPUs (AMD EPYC), summing to 15 min.", "r²SCAN+U single point with band energies, 2 runs (38 atoms, 84 k-points, spin-polarised): 2.8 min (bands at 72 k-points) and 4.3 min (bands at 177 k-points) on 16 vCPUs (AMD EPYC).", "Together these used 39 vCPU-hours."]}}